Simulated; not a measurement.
{"formula": "La5Si3P", "space_group": "P6_3/mcm", "property": "electric field gradients and quadrupole couplings", "method": {"name": "r²SCAN", "program": "dft", "known_error": "In our tests on 74 crystals, 83 quadrupole couplings of various elements lay typically 10% from the measured ones, and within 25% four times in five, though small ones can be far off."}, "notes": ["The gradients are for atoms at rest. Vzz is the tensor's principal value of largest size. A coupling is the size of eQVzz/h, for the isotope's tabulated quadrupole moment Q (Stone, IAEA, INDC(NDS)-0833, 2021). A site's number counts its element's sites in the structure's order."], "caution": "Some of these results are doubtful; see the notes after them.", "structure": {"cell": {"a": 9.097, "c": 7.276}, "sites": [["La", "4d", "1/3", "2/3", 0], ["La", "6g", 0.2464, 0, 0.25], ["Si", "6g", 0.5966, 0, 0.25], ["P", "2b", 0, 0, 0]], "relaxed_in": "r²SCAN", "starting_structure": "a guess, made by putting other elements into another crystal's structure, and relaxing or resizing it with learned potentials"}, "values": {"sites": {"La1": {"Vzz_1e21_V_per_m2": -2.63, "asymmetry": 0.0, "Vzz_axis": "along c (towards a neighbouring La)", "isotope": "139La", "quadrupole_coupling_size_MHz": 13.1, "highest_NQR_line_MHz": 2.8}, "La2": {"Vzz_1e21_V_per_m2": -12.7, "asymmetry": 0.43, "Vzz_axis": "at right angles to c (towards a neighbouring Si)", "isotope": "139La", "quadrupole_coupling_size_MHz": 63.0, "highest_NQR_line_MHz": 13.2}, "Si": {"Vzz_1e21_V_per_m2": 2.88, "asymmetry": 0.22}, "P": {"Vzz_1e21_V_per_m2": -0.98, "asymmetry": 0.0}}}, "ground_state": {"method": "r²SCAN", "program": "dft", "energy_above_hull_meV_per_atom": 98, "magnetic_order": "none"}, "notes_on_the_results": {"notes": ["At Si and P, a coarser mesh of k-points may change the gradient by up to a quarter, or by 0.04 × 10²¹ V/m² where it is small.", "The remaining notes are on the crystal's structure and ground state.", "The ground state's bands, in r²SCAN, touch or overlap only slightly, and that functional can close a real gap."]}, "run_times": {"this_property": ["r²SCAN single point with electric field gradients, 2 runs (18 atoms): 8 s (252 k-points) and 18 s (441 k-points) on 16 vCPUs."]}}